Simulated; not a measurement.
{"formula": "Ti3GeO8", "space_group": "C222", "property": "point defect", "of": {"defect": "Nb on Ti's site", "site": ["Ti", "4k", 0.25, 0.25, 0.7498]}, "method": {"name": "HSE06 supercell at one k-point, with the atoms held where r²SCAN left them after a search in PBEsol, and corrected for its size", "program": "VASP 6.6.1, with our DFT code for the band gap and the permittivities, and pydefect 0.10.1 for the correction", "known_error": "Twenty donors' levels were 0.13 eV from measured ones on average, but the eight deeper than 0.1 eV were 0.3 off and the worst 1.2."}, "notes": ["Charges from +1 to −1 were calculated, in a supercell of 72 atoms whose images lie 9.6 Å apart. There, at one mean-value k-point, away from Γ, VASP relaxed eleven defect structures with PBEsol, and then, with r²SCAN, the best at each charge that the defect held. A relaxation stops, often at its first step in the second functional, once it is predicted to gain under 4 meV more in the first or 8 meV in the second, and that gain is counted. One that runs out of steps may have up to 50 meV left. The size correction (after Kumagai and Oba) uses a static permittivity of 21 to 34 by axis. Of two sites it is on the one that is lowest at a charge of +1, by 0.03 eV in PBEsol. Its other charges were started only there, and on another site its levels may differ.", "Only the nearest neighbours are listed, so longer bonds may be left out.", "In such a compound of Ti, HSE06's gap may be too wide as well as too narrow, and the levels' depths err with it.", "The remaining notes are on the crystal's structure and ground state.", "The gap in r²SCAN is typically 20 to 30% too narrow, by our tests."], "caution": "Some of these results are doubtful; see the notes after them.", "structure": {"cell": {"a": 5.296, "b": 9.565, "c": 5.297}, "sites": [["Ti", "2a", 0, 0, 0], ["Ti", "4k", 0.25, 0.25, 0.7498], ["Ge", "2c", 0.5, 0, 0.5], ["O", "4g", 0, 0.2047, 0], ["O", "4h", 0, 0.301, 0.5], ["O", "8l", 0.2472, 0.4593, 0.7456]], "relaxed_in": "r²SCAN", "starting_structure": "a calculated one from the Alexandria database"}, "values": {"host_band_gap_eV": 3.96, "stable_charges": [1, 0], "further_charges_may_be_stable": true, "transition_levels": [{"charges": "+1/0", "above_valence_band_eV": 3.86, "below_conduction_band_eV": 0.1}]}, "ground_state": {"method": "r²SCAN", "program": "our DFT code", "energy_above_hull_meV_per_atom": 30, "magnetic_order": "none"}, "notes_on_the_results": {"notes": ["VASP then ran HSE06 on three of the defect's structures and on the perfect cell, with the atoms held. Those are the states that were stable in r²SCAN or might become so, with any other spin that lay lowest in PBEsol but that neither of the two could hold, and the hybrid hasn't tested any other charge. The valence-band top is the perfect cell's highest level, moved by r²SCAN's step from its k-point to the true top, and the gap of 4.0 eV is HSE06's by our DFT code.", "As the Fermi level rises through the gap, the defect's charge goes from +1 to 0. (+1/0) lies 3.86 eV above the valence-band top and 0.10 eV below the conduction-band bottom. No negative state was found to be stable in the gap (but no starting structure put a second electron into the first one's distortion).", "Counting from the valence-band top, the study from r²SCAN's energies, in the same gap, has (+1/0) at 3.94 eV. That study's energy at a charge of 0 isn't plain r²SCAN's, whose self-interaction tends to spread a carrier. The trapped electron's energy is taken from its orbital, as calculated in the same structure without that carrier. Not all of that study's levels are settled.", "At a charge of +1, it has 6 O at 1.95 to 2.05 Å, where Ti had 6 O at 1.92 to 2.00 Å. At a charge of 0, with one unpaired electron and 73% of the atoms' spin on one Nb and five Ti, it has 6 O at 1.96 to 2.06 Å, where Ti had 6 O at 1.92 to 2.00 Å.", "Where Nb has a partly filled d or f shell, its levels are less sure, since its structures and spins come from semilocal functionals, and a hybrid too can misplace such a shell. At a charge of −1 the extra electrons spread widely from each of the search's usual starting structures that settled in PBEsol, whose conduction band lies too low. So four distorted starting structures were relaxed again at a k-point where that band lies 0.20 eV higher. None gave a settled structure with those electrons localised in the gap. A DX centre isn't ruled out."]}, "run_times": {"this_property": ["Our DFT code, r²SCAN single point (12 atoms, 72 k-points): 13 s on 4 vCPUs (Intel Xeon Platinum 8259CL).", "Our DFT code, HSE06 single point with band energies (12 atoms, 90 k-points, bands at 4 k-points): 68 s on 16 vCPUs (AMD EPYC).", "Our DFT code, r²SCAN single point with band energies (12 atoms, 162 k-points, bands at 4 k-points): 10 s on 4 vCPUs (AMD EPYC 9R45).", "Our DFT code, r²SCAN DFPT Γ-point phonons, permittivity and Born charges with their ground state (12 atoms, 5×5×5 k-mesh, further k-points of its own for the field's response): 3.0 min on 4 vCPUs (Intel Xeon Platinum 8488C).", "pydefect, finite-size charge corrections, 19 runs: 2 to 3 s each on 4 vCPUs, summing to 45 s.", "Its runs, timed or not, include those on the perfect crystal, and the semilocal search for the defect's structures."]}}